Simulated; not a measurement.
{"material": "Ti₂Pd₃ on Si(111)", "family": "metallic compounds on silicon and germanium", "design": {"semiconductor": "Si", "face": "(111)", "contact": "Ti2Pd3"}, "name": "Ti₂Pd₃ on Si(111)", "semiconductor": "Si", "semiconductor_face": "(111)", "contact": "Ti2Pd3", "contact_structure": "relaxed from COD 1522188", "contact_space_group": "Cmcm", "spin": "none, so any magnetic order is left out", "terminating_element": null, "segregated_element": null, "method": "Periodic cells of alternating semiconductor and contact, each with two interfaces and its own orientation of the contact, which takes the strain. The learned potential PET-MAD chose each cell's endings and arrangement. Our DFT code then relaxed all but the semiconductor's middle in r²SCAN (PAW, 480 eV). A barrier joins r²SCAN's Fermi level to the bulk's HSE06 band edges through the electrostatic potential in that middle, with spin–orbit coupling in the valence edge. It and the interface energy are means of the cell's two interfaces. The interface energy is against the bulk semiconductor and the strained contact, whose strain energy is the learned potential's, at the chemical potentials given, which are in the middle of any range that is left free, and against the pure element for any added atoms. That with no reservoir has each cell at the potentials that favour it least, of those that the two crystals allow. A relaxation has settled once its forces are under 0.12 eV/Å and the next step promises under 0.03 eV, or once they are under 0.35 eV/Å and two steps have gained under 0.03 eV.", "check_against_measurements": {"summary": "This method failed its comparison with measurements on such contacts. Against published barriers of 12 compound contacts on Si and Ge, half of them sputtered nitrides and most with one reading, it was 0.30 eV off (root mean square). The difference between two contacts was 0.36 eV off, which is worse than the 0.26 eV of predicting none, and had the right sign in only 7 of 18 pairs that differ by 0.2 eV or more. Three of the nitrides, including the worst miss, had an amorphous layer at the interface, which the calculation lacks, but it fails without them too. SiGe and interface energies are unchecked. So these values are this method's, and aren't known to be a real contact's.", "properties": {}}, "notes": ["every interface is clean and at 0 K; the search lets the outer 3 to 4 Å of each crystal mix, which for a reactive metal can take up most or all of the contact, as that may be only 11 Å thick", "the search is short and can miss the lowest arrangement, and the barriers have no image lowering or band bending", "the k-mesh is shifted to leave out the zone's centre, so states at a band's very edge aren't sampled; a negative barrier means that the Fermi level lies in the band, and its size is rough", "VASP supplied the band edges' small steps from the k-mesh to the true extrema, and the spin–orbit shift"], "caution": "Some of these results are doubtful; see the notes after them.", "electron_barrier_eV": 0.47, "hole_barrier_eV": 0.65, "hse06_band_gap_eV": 1.12, "interface_energy_J_per_m2": -0.29, "interface_energy_with_no_reservoir_J_per_m2": 0.37, "values_are": "means over the cells", "cells_without_a_result": 0, "barrier_standard_error_eV": 0.14, "barrier_standard_error_is": "from the 0.14 eV by which such a contact's cells usually scatter", "chemical_potentials_against_the_elements_eV": {"Si": 0.0, "Ti": -0.79, "Pd": -0.52}, "cells": [{"contact_face": "(100)", "contact_strains_percent": [1.7, -2.6], "area_angstrom2": 64.1, "formula": "Pd46Si80Ti24", "electron_barrier_eV": 0.47, "hole_barrier_eV": 0.65, "interface_energy_J_per_m2": -0.29, "depth_of_the_deepest_atom_whose_bonding_differs_from_the_bulks_angstrom": 3.9, "k_mesh": [4, 4, 1], "largest_force_eV_per_angstrom": 0.093, "relaxation_settled": true, "thickest_mixed_layer_angstrom": 0.8, "contact_atoms": 70, "contact_atoms_over_3.6_angstrom_from_the_semiconductors": 42, "structure_from_the_learned_potential": {"lattice_angstrom": [[0.0, 6.662, 0.0], [-9.616, -3.331, 0.0], [-0.648, 1.2, 41.13]], "species": ["Pd", "Pd", "Pd", "Pd", "Pd", "Pd", "Ti", "Ti", "Ti", "Ti", "Ti", "Ti", "Pd", "Pd", "Pd", "Pd", "Pd", "Pd", "Si", "Si", "Si", "Si", "Si", "Pd", "Pd", "Si", "Si", "Si", "Si", "Si", "Si", "Si", "Si", "Si", "Si", "Si", "Si", "Si", "Si", "Si", "Si", "Si", "Si", "Si", "Si", "Si", "Si", "Si", "Si", "Si", "Si", "Si", "Si", "Si", "Si", "Si", "Si", "Si", "Si", "Si", "Si", "Si", "Si", "Si", "Si", "Si", "Si", "Si", "Si", "Si", "Si", "Si", "Si", "Si", "Si", "Si", "Si", "Si", "Si", "Si", "Si", "Si", "Si", "Si", "Si", "Si", "Si", "Si", "Si", "Si", "Si", "Si", "Si", "Si", "Si", "Pd", "Pd", "Si", "Si", "Si", "Si", "Si", "Pd", "Pd", "Pd", "Pd", "Pd", "Pd", "Ti", "Ti", "Ti", "Ti", "Ti", "Ti", "Pd", "Pd", "Pd", "Pd", "Pd", "Pd", "Pd", "Pd", "Pd", "Pd", "Pd", "Pd", "Ti", "Ti", "Ti", "Ti", "Ti", "Ti", "Pd", "Pd", "Pd", "Pd", "Pd", "Pd", "Ti", "Ti", "Ti", "Ti", "Ti", "Ti", "Pd", "Pd", "Pd", "Pd", "Pd", "Pd"], "cartesian_positions_angstrom": [[-1.316, 4.948, -14.621], [-4.648, 1.583, -14.586], [-1.134, 1.681, -14.575], [-4.496, 5.001, -14.575], [-7.751, -1.558, -14.511], [-7.636, 1.449, -14.49], [-2.916, 0.062, -13.46], [-9.306, 3.196, -13.446], [-2.859, 3.318, -13.46], [-6.105, 3.3, -13.407], [-6.055, -0.084, -13.02], [-9.334, -0.038, -13.03], [-1.57, 5.271, -11.831], [-7.794, -2.186, -11.798], [-4.215, 1.955, -11.8], [-7.66, 1.841, -11.711], [-4.381, 4.744, -11.725], [-1.345, 1.398, -11.709], [-7.675, -0.253, -10.693], [-2.455, 3.327, -10.688], [-3.293, 0.007, -10.687], [-5.947, 3.208, -10.575], [-9.462, 3.102, -10.555], [-0.137, 3.825, -9.969], [-5.609, 0.475, -9.949], [-2.002, 3.358, -8.302], [-7.686, 0.022, -8.273], [-3.751, 0.026, -8.298], [-5.787, 3.412, -8.234], [-9.594, -3.262, -8.226], [-5.728, 1.188, -7.491], [-0.03, 4.511, -7.486], [-3.858, 4.504, -7.458], [-1.9, 1.175, -7.456], [-7.691, -2.169, -7.434], [-7.693, -2.221, -5.104], [-3.846, 4.442, -5.104], [-5.77, 1.11, -5.104], [0.0, 4.442, -5.104], [-1.923, 1.11, -5.104], [-5.77, -1.11, -4.318], [-1.923, 5.552, -4.318], [-3.846, 2.221, -4.318], [-7.693, 2.221, -4.318], [0.0, 2.221, -4.318], [-5.77, -1.11, -1.963], [-1.923, 5.552, -1.963], [-3.846, 2.221, -1.963], [-7.693, 2.221, -1.963], [0.0, 2.221, -1.963], [-3.846, 0.0, -1.178], [0.0, 6.662, -1.178], [-1.923, 3.331, -1.178], [-5.77, 3.331, -1.178], [-7.693, 0.0, -1.178], [-3.846, 0.0, 1.178], [0.0, 6.662, 1.178], [-1.923, 3.331, 1.178], [-5.77, 3.331, 1.178], [-7.693, 0.0, 1.178], [-1.923, 1.11, 1.963], [-7.693, -2.221, 1.963], [0.0, 4.442, 1.963], [-3.846, 4.442, 1.963], [-5.77, 1.11, 1.963], [-1.923, 1.11, 4.318], [-7.693, -2.221, 4.318], [0.0, 4.442, 4.318], [-3.846, 4.442, 4.318], [-5.77, 1.11, 4.318], [0.0, 2.221, 5.104], [-5.77, -1.11, 5.104], [-7.693, 2.221, 5.104], [-1.923, 5.552, 5.104], [-3.846, 2.221, 5.104], [-9.618, -1.106, 7.45], [-3.856, 2.222, 7.454], [-7.701, 2.219, 7.464], [-5.771, -1.112, 7.465], [-1.928, 5.561, 7.476], [-1.929, 3.326, 8.219], [-7.698, -0.006, 8.244], [-5.777, 3.325, 8.245], [-9.615, -3.314, 8.256], [-3.858, 0.012, 8.266], [-1.931, 3.28, 10.556], [-7.725, -0.059, 10.597], [-5.767, 3.271, 10.598], [-9.596, 3.266, 10.636], [-3.895, -0.076, 10.649], [-0.034, 4.374, 11.364], [-3.833, 4.355, 11.37], [-1.938, 1.097, 11.42], [-5.879, 1.091, 11.441], [-7.618, -2.239, 11.444], [-4.014, 0.669, 13.082], [-9.483, -2.705, 13.108], [-0.166, 4.685, 13.696], [-3.674, 4.539, 13.715], [-6.331, 1.113, 13.828], [-7.164, -2.199, 13.828], [-1.943, 1.373, 13.834], [-8.272, -0.278, 14.853], [-1.987, 5.938, 14.847], [-5.25, 3.034, 14.881], [-5.385, -0.833, 14.939], [-1.822, 3.302, 14.946], [-8.057, 2.514, 14.972], [-0.288, 1.153, 16.166], [-3.568, 1.208, 16.167], [-3.522, 4.476, 16.554], [-0.314, 4.589, 16.587], [-6.764, -2.191, 16.596], [-6.704, 1.058, 16.6], [-1.988, -0.33, 17.63], [-1.864, 2.684, 17.657], [-8.491, -0.561, 17.715], [-5.138, 2.788, 17.726], [-4.975, -0.462, 17.731], [-8.301, 2.843, 17.764], [-3.541, 1.255, 19.365], [-0.42, 4.571, 19.294], [-6.713, -2.057, 19.317], [-3.434, 4.417, 19.29], [-0.307, 1.06, 19.363], [-6.746, 1.052, 19.314], [-5.201, 2.853, 20.549], [-2.002, -0.473, 20.572], [-8.422, -0.483, 20.563], [-1.851, 2.796, 20.578], [-8.26, 2.796, 20.566], [-5.043, -0.532, 20.579], [-3.633, 1.355, 22.148], [-0.42, 4.691, 22.121], [-6.827, -1.971, 22.141], [-3.45, 4.288, 22.13], [-0.242, 0.958, 22.15], [-6.643, 0.962, 22.121], [-1.848, 2.802, 23.706], [-8.268, 2.793, 23.694], [-5.069, -0.533, 23.719], [-5.226, 2.855, 23.689], [-2.009, -0.473, 23.704], [-8.419, -0.475, 23.692], [-3.529, 1.27, 24.958], [-0.35, 4.594, 24.911], [-6.837, -2.096, 24.984], [-3.556, 4.384, 24.958], [-0.228, 1.084, 24.98], [-6.728, 1.072, 24.904]]}, "structure_relaxed_in_r2scan": {"lattice_angstrom": [[0.0, 6.662, 0.0], [-9.616, -3.331, 0.0], [-0.649, 1.192, 41.086]], "species": ["Pd", "Pd", "Pd", "Pd", "Pd", "Pd", "Ti", "Ti", "Ti", "Ti", "Ti", "Ti", "Pd", "Pd", "Pd", "Pd", "Pd", "Pd", "Si", "Si", "Si", "Si", "Si", "Pd", "Pd", "Si", "Si", "Si", "Si", "Si", "Si", "Si", "Si", "Si", "Si", "Si", "Si", "Si", "Si", "Si", "Si", "Si", "Si", "Si", "Si", "Si", "Si", "Si", "Si", "Si", "Si", "Si", "Si", "Si", "Si", "Si", "Si", "Si", "Si", "Si", "Si", "Si", "Si", "Si", "Si", "Si", "Si", "Si", "Si", "Si", "Si", "Si", "Si", "Si", "Si", "Si", "Si", "Si", "Si", "Si", "Si", "Si", "Si", "Si", "Si", "Si", "Si", "Si", "Si", "Si", "Si", "Si", "Si", "Si", "Si", "Pd", "Pd", "Si", "Si", "Si", "Si", "Si", "Pd", "Pd", "Pd", "Pd", "Pd", "Pd", "Ti", "Ti", "Ti", "Ti", "Ti", "Ti", "Pd", "Pd", "Pd", "Pd", "Pd", "Pd", "Pd", "Pd", "Pd", "Pd", "Pd", "Pd", "Ti", "Ti", "Ti", "Ti", "Ti", "Ti", "Pd", "Pd", "Pd", "Pd", "Pd", "Pd", "Ti", "Ti", "Ti", "Ti", "Ti", "Ti", "Pd", "Pd", "Pd", "Pd", "Pd", "Pd"], "cartesian_positions_angstrom": [[-1.277, 4.909, -14.583], [-4.616, 1.558, -14.568], [-1.16, 1.714, -14.549], [-4.505, 5.032, -14.551], [-7.732, -1.604, -14.477], [-7.647, 1.523, -14.468], [-2.91, 0.039, -13.43], [-9.328, 3.239, -13.4], [-2.863, 3.321, -13.433], [-6.068, 3.298, -13.375], [-6.079, -0.067, -12.994], [-9.299, -0.032, -13.008], [-1.535, 5.272, -11.792], [-7.743, -2.147, -11.764], [-4.244, 1.949, -11.779], [-7.688, 1.885, -11.684], [-4.344, 4.75, -11.703], [-1.384, 1.413, -11.693], [-7.686, -0.204, -10.661], [-2.482, 3.33, -10.667], [-3.273, 0.012, -10.669], [-5.942, 3.228, -10.585], [-9.456, 3.182, -10.569], [-0.17, 3.775, -9.915], [-5.588, 0.426, -9.913], [-2.021, 3.349, -8.292], [-7.693, 0.029, -8.252], [-3.742, 0.019, -8.293], [-5.792, 3.42, -8.247], [-9.593, -3.246, -8.239], [-5.734, 1.197, -7.488], [-0.034, 4.528, -7.482], [-3.866, 4.501, -7.458], [-1.899, 1.17, -7.455], [-7.692, -2.162, -7.434], [-7.693, -2.221, -5.104], [-3.846, 4.442, -5.104], [-5.77, 1.11, -5.104], [0.0, 4.442, -5.104], [-1.923, 1.11, -5.104], [-5.77, -1.11, -4.318], [-1.923, 5.552, -4.318], [-3.846, 2.221, -4.318], [-7.693, 2.221, -4.318], [0.0, 2.221, -4.318], [-5.77, -1.11, -1.963], [-1.923, 5.552, -1.963], [-3.846, 2.221, -1.963], [-7.693, 2.221, -1.963], [0.0, 2.221, -1.963], [-3.846, 0.0, -1.178], [0.0, 6.662, -1.178], [-1.923, 3.331, -1.178], [-5.77, 3.331, -1.178], [-7.693, 0.0, -1.178], [-3.846, 0.0, 1.178], [0.0, 6.662, 1.178], [-1.923, 3.331, 1.178], [-5.77, 3.331, 1.178], [-7.693, 0.0, 1.178], [-1.923, 1.11, 1.963], [-7.693, -2.221, 1.963], [0.0, 4.442, 1.963], [-3.846, 4.442, 1.963], [-5.77, 1.11, 1.963], [-1.923, 1.11, 4.318], [-7.693, -2.221, 4.318], [0.0, 4.442, 4.318], [-3.846, 4.442, 4.318], [-5.77, 1.11, 4.318], [0.0, 2.221, 5.104], [-5.77, -1.11, 5.104], [-7.693, 2.221, 5.104], [-1.923, 5.552, 5.104], [-3.846, 2.221, 5.104], [-9.618, -1.1, 7.452], [-3.849, 2.229, 7.455], [-7.695, 2.229, 7.466], [-5.772, -1.102, 7.467], [-1.927, 5.576, 7.478], [-1.925, 3.339, 8.218], [-7.7, 0.002, 8.241], [-5.766, 3.332, 8.243], [-9.608, -3.31, 8.266], [-3.859, 0.02, 8.275], [-1.926, 3.279, 10.558], [-7.721, -0.052, 10.596], [-5.751, 3.279, 10.6], [-9.582, 3.254, 10.64], [-3.888, -0.079, 10.653], [-0.029, 4.36, 11.38], [-3.823, 4.355, 11.391], [-1.925, 1.096, 11.401], [-5.884, 1.102, 11.444], [-7.592, -2.228, 11.442], [-4.034, 0.708, 13.063], [-9.449, -2.649, 13.062], [-0.166, 4.605, 13.714], [-3.675, 4.543, 13.732], [-6.352, 1.109, 13.818], [-7.134, -2.207, 13.816], [-1.933, 1.327, 13.811], [-8.24, -0.292, 14.841], [-1.938, 5.899, 14.832], [-5.279, 3.033, 14.856], [-5.371, -0.827, 14.926], [-1.868, 3.269, 14.917], [-8.088, 2.514, 14.94], [-0.322, 1.154, 16.16], [-3.54, 1.192, 16.147], [-3.552, 4.486, 16.525], [-0.292, 4.549, 16.552], [-6.757, -2.195, 16.582], [-6.71, 1.084, 16.58], [-1.974, -0.4, 17.619], [-1.888, 2.73, 17.63], [-8.46, -0.591, 17.7], [-5.118, 2.755, 17.702], [-5.004, -0.434, 17.717], [-8.341, 2.878, 17.734], [-3.486, 1.228, 19.368], [-0.36, 4.538, 19.288], [-6.66, -2.103, 19.306], [-3.492, 4.432, 19.288], [-0.371, 1.092, 19.366], [-6.808, 1.085, 19.299], [-5.18, 2.798, 20.55], [-1.983, -0.523, 20.582], [-8.399, -0.535, 20.559], [-1.875, 2.845, 20.596], [-8.291, 2.849, 20.556], [-5.062, -0.491, 20.569], [-3.494, 1.362, 22.145], [-0.263, 4.686, 22.093], [-6.65, -1.981, 22.124], [-3.618, 4.298, 22.115], [-0.395, 0.963, 22.146], [-6.776, 0.956, 22.094], [-1.87, 2.852, 23.682], [-8.287, 2.84, 23.655], [-5.09, -0.481, 23.69], [-5.207, 2.809, 23.67], [-1.978, -0.531, 23.684], [-8.395, -0.528, 23.643], [-3.462, 1.231, 24.939], [-0.282, 4.556, 24.873], [-6.78, -2.116, 24.951], [-3.608, 4.421, 24.933], [-0.29, 1.11, 24.951], [-6.784, 1.09, 24.87]]}}], "notes_on_the_results": {"notes": ["a negative interface energy may mean that the two crystals gain by reacting, or may come from where a free chemical potential was put in its range. The barrier is that of the arrangements found, and another search could give a different one", "the search could add or remove atoms at the chemical potentials given, as if from a reservoir, and the interface energy includes what that gained; had the two crystals been their only source, with pure elements left over, the same cells would give 0.37 J/m², or less if those elements reacted in turn"]}, "run_times": ["structure search with the learned potential PET-MAD (150 atoms): 720 s on 16 vCPUs (AMD EPYC).", "r²SCAN relaxation in our DFT code (150 atoms): 224 s on 16 vCPUs (Intel Xeon).", "r²SCAN single point in our DFT code (150 atoms): 1,549 s on 16 vCPUs (Intel Xeon)."]}